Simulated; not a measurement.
{"formula": "YPt3Si", "space_group": "I4mm", "property": "orbital make-up of the electronic states", "method": {"name": "r²SCAN, with Löwdin's projections of the states", "program": "our DFT code", "known_error": "In our tests on 61 crystals, our DFT code and VASP agreed within 0.05 eV on a centre and 1 point on a share nine times in ten, but another choice of orbitals often changes a share by 10 to 60% of itself, and typically moves a centre by 0.1 eV, or by 0.3 for an early metal's d and 0.7 for a metal's p."}, "notes": ["Our DFT code projects the states on free atoms' orbitals, made orthogonal by Löwdin's method, and our own script averages over energy, so counts and shares are approximate.", "A shell's centre is the mean energy of the middle 80% of its filled states, over all its element's atoms, and its marks are the means around their 10% and 90% points. Its count includes its share of the bonds, so a formally empty shell has one too.", "Energies are from the Fermi level, and states are counted down to −12 eV, or −17 for Y 4d and Si 3p. A shell may have gaps between its marks, so its centre is a mean and needn't be a level. Weight in a distant band can pull a mark far out, and the centre too.", "Densities of states are of both spins, and are converged to about 5%, except beside narrow peaks and in dips. Those at the Fermi level are averaged over about 0.1 eV, so beside a steep edge they take in its tail.", "The rest of the states lies in shells that aren't named, such as most elements' outer s, or in no orbital, as between the atoms. Most metals' empty p shells aren't projected on, so their neighbours' counts and shares take in part of that weight.", "The d shell of Y is wide enough to take in part of the neighbours' states, so its weight in the filled states and at the Fermi level can be too high.", "These states are calculated without spin–orbit coupling, which would split Pt 5d."], "structure": {"cell": {"a": 4.004, "c": 10.972}, "sites": [["Y", "2a", 0, 0, 0], ["Pt", "2a", 0, 0, 0.4185], ["Pt", "4b", 0, 0.5, 0.2426], ["Si", "2a", 0, 0, 0.6248]], "relaxed_in": "r²SCAN", "starting_structure": "a calculated one from the Alexandria database"}, "values": {"filled_shells": {"Y 4d": {"electrons_per_atom": 2.0, "centre_eV": -3.17, "lower_mark_eV": -7.1, "upper_mark_eV": -0.3}, "Pt 5d": {"electrons_per_atom": 9.0, "centre_eV": -3.89, "lower_mark_eV": -6.1, "upper_mark_eV": -1.9}, "Si 3p": {"electrons_per_atom": 2.8, "centre_eV": -4.82, "lower_mark_eV": -7.1, "upper_mark_eV": -1.1}}, "states_at_the_fermi_level_per_eV_per_atom": 0.44, "mean_states_per_eV_per_atom_in_ranges_from_the_fermi_level": {"−1.5 to 0 eV": 0.36, "−0.3 to 0 eV": 0.48, "0 to 0.3 eV": 0.38, "0 to 1.5 eV": 0.42}, "shares_at_the_fermi_level_percent": {"Pt 5d": 32, "Y 4d": 26, "Si 3p": 14, "the rest": 28}, "states_at_the_fermi_level_per_eV_per_atom_of_its_element": {"Y 4d": 0.56, "Pt 5d": 0.23, "Si 3p": 0.31}}, "ground_state": {"method": "r²SCAN", "program": "our DFT code", "energy_above_hull_meV_per_atom": 0, "magnetic_order": "none"}, "notes_on_the_results": {"notes": ["Within 1.5 eV of the Fermi level the density of states, per eV and atom and averaged over about 0.1 eV, is highest (0.66) at the lower end of that range. Within 1.5 eV of the Fermi level it is lowest (0.23) at −0.90 eV."]}, "run_times": {"this_property": ["Our DFT code, r²SCAN single point with density of states (5 atoms, 10×10×10 k-mesh, 18×18×18 k-mesh for the density of states): 19 s on 16 vCPUs (AMD EPYC)."]}}